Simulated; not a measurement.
{"step": "Si–H → H in one of that atom's back bonds, in a cell of charge +1", "site": "a dangling bond on Si, backed by three Si (a model of the Pb1 centre)", "place": "1.1 Å into the Si from interface 2, Si(001) under SiO₂", "stack": "SiO₂ on Si(001) (model 2)", "series": ["H that leaves one passivated site, to end in a back bond (at H139, a dangling bond on Si, backed by three Si (a model of the Pb1 centre)) in a stack of SiO₂ on Si(001) (model 2), by the charge", "the step X–H → H in one of that atom's back bonds, in a cell of charge +1 (X is the site's own atom), at the dangling bonds in a stack of SiO₂ on Si(001) (model 2)"], "model": "The clean cell has 257 atoms and is 12.2 × 12.2 Å in the plane. It repeats 18 Å of Si and 12 Å of amorphous SiO₂, with no vacuum. In the plane the Si has r²SCAN's lattice constant (a = 5.444 Å). The film is one small, fully bonded network of about 2.2 g/cm³, which stands in for the glass. The channel's atoms with one, two and three bonds to O number 5, 4 and 3 at interface 1, and 3, 4 and 5 at interface 2. The cell is one of 48 networks that were annealed by switching bonds under a model of springs, with six H atoms on chosen sorts of site. The learned potential PET-MAD relaxed the lowest, and r²SCAN chose among eight for a low energy, a clean gap, a small field in the channel and a usual density. The cell was aged until 47 anneals and pushes with PET-MAD proposed nothing that r²SCAN put 0.01 eV lower. r²SCAN then relaxed its atoms and its period. A real interface has many local structures, and this is only one.", "method": "Plane-wave PAW DFT in our DFT code, with waves that fade out about a cutoff of 510 eV and end at 561, the one k-point (¼, ¼, ¼) and 0.01 eV of Gaussian smearing. A model of springs sketched routes for this step, with its possible partners and the sides from which they meet. PET-MAD and another learned potential followed those, and proposed 5 routes. The meta-GGA r²SCAN took a single point at each one's top, and relaxed the ends of each, with all atoms free in a fixed lattice. It ran a climbing-image nudged elastic band of five inner images on 2 of them, and the one with about the lowest top is given, with a preference for the named bonds and for low ends. The screened hybrid HSE06 then relaxed that route's ends and band again. The values in the double range-separated hybrid HISS are single points on HSE06's structures. A charge's periodic images are removed by this study's own solution of Komsa and Pasquarello's model for layered dielectrics. A band edge is the bulk's in the same functional, lined up by the potential in its layer. Every functional's start, top and end were solved with a search for lower electronic states. This is one step at one site of one model, and another mechanism can be lower. The energies have no vibrations, tunnelling or temperature.", "known_errors": "Against 10 measured activation energies of H₂'s reaction with dangling bonds and of the H's loss, with zero-point terms, HSE06 was 0.35 eV off on average (16% of their size). That missed our marks, but beat predicting no change between like cases. The others' mean misses were: HISS 0.36 eV (17%), r²SCAN 0.39 eV (18%). At the Si and Ge of a channel, its barriers counted from H₂ in the gas were on average 0.33 eV too low (21%), and its energies to free an H atom 0.48 eV too high (18%). Some of the measured barriers count from H₂ dissolved in the oxide, which could move that first error by 0.1 eV (6%) either way. Those are all in Si, SiGe, SiC or SiO₂, and no other material's, passivant's or step's energy was checked. This stack's HSE06 barrier for holes from Si into amorphous SiO₂, as a mean over its interfaces, is 0.73 eV (16%) under the median of 4 laboratories' measurements. This stack's HSE06 barrier for electrons from the valence edge of Si into amorphous SiO₂, as a mean over its interfaces, is 0.51 eV (12%) under the median of 2 laboratories' measurements. In 162 cases drawn at random, a wider search from another seed found a top over 0.1 eV lower in r²SCAN for 11, by up to 1.05 eV (65% of its barrier). In 124 cases, VASP's r²SCAN barrier on the same structures differed by 0.01 eV on average (0.9%).", "notes": ["In HSE06, HISS and r²SCAN the start has a hole in the stack's own bands, or on atoms further from the site. Its energy then may depend on this thin cell, so no barrier or reaction energy uses it."], "conventions": "The reaction energy is the end's less the start's. Each is this route's own local minimum, with the reactants or the products side by side, and their lowest form can lie well under it. Atoms keep their numbers in the clean stack, but for added ones and the site's own H, which follow those, and z runs across the layers. Each near atom is given in one periodic image, so a bond may cross the cell's edge. An IAO charge is an atom's charge in our DFT code's intrinsic atomic orbitals. This thin cell's gap is wider than the bulk's, so it can hold a carrier on atoms that it would leave in a thick layer.", "bonds_in_HSE06": {"broken": ["Si6–Si10"], "formed": ["Si6–H258"]}, "reverse_barrier_eV": {"HSE06": 0.41, "HISS": 0.48, "r²SCAN": 0.38}, "eV over the neutral passivated site alone and a hole at the valence edge of Si": {"top": {"HSE06": 1.89, "HISS": 1.82, "r²SCAN": 2.01}, "end": {"HSE06": 1.47, "HISS": 1.34, "r²SCAN": 1.62}}, "paths": {"HSE06": {"distance_along_it_angstrom": [0.0, 0.66, 0.99, 1.58, 2.05, 2.68, 3.19], "uncorrected_energy_eV": [0.0, 0.08, 0.22, 0.95, 1.5, 1.15, 1.09], "lengths_angstrom": {"Si6–Si10": [2.41, 2.4, 2.39, 2.43, 2.74, 3.13, 3.28], "Si6–H258": [3.3, 3.06, 2.82, 2.25, 1.92, 1.6, 1.58]}}, "r²SCAN": {"distance_along_it_angstrom": [0.0, 0.67, 1.37, 2.05, 2.49, 3.17, 3.23], "uncorrected_energy_eV": [0.0, 0.09, 0.62, 1.6, 1.36, 1.21, 1.21], "lengths_angstrom": {"Si6–Si10": [2.41, 2.4, 2.38, 2.76, 3.04, 3.29, 3.28], "Si6–H258": [3.3, 3.06, 2.42, 1.89, 1.64, 1.58, 1.58]}}}, "hydrogen's_vibrations_in_r²SCAN": {"moving_atoms_with_all_others_held": ["H258"], "harmonic_modes_per_cm": {"start": [599, 683, 2249], "top": ["485i", 600, 1897], "end": [721, 754, 1776]}, "zero_point_energy_to_add_eV": {"barrier": {"H": -0.064, "D": -0.045}, "reverse_barrier": {"H": -0.047, "D": -0.033}, "reaction_energy": {"H": -0.017, "D": -0.012}}}, "rates": {"about": "Estimates as (kT/h) exp(−barrier/kT), with any zero-point term above, and with no entropy or tunnelling. They are for atoms that already lie as at that end, so the supply of a reactant isn't in them. A barrier under 0.15 eV has none, nor has a path with no top between its ends, or an end that is held or that lies over a dip. The isotope ratio is from the harmonic partition functions of the modes above. An error of 0.1 eV is a factor of 18 at 125 °C, and of 6 at 400 °C.", "reverse at 125 °C": {"log10_per_second": {"HSE06": 8.3, "HISS": 7.4, "r²SCAN": 8.7}, "spread_in_decades": 1.3, "rate_over_that_with_D_for_every_moving_H": 1.6}, "reverse at 400 °C": {"log10_per_second": {"HSE06": 10.4, "HISS": 9.9, "r²SCAN": 10.7}, "spread_in_decades": 0.8, "rate_over_that_with_D_for_every_moving_H": 1.5}}, "electrons_in_HSE06": {"gap of Si, eV": 1.13, "start": {"iao_charges": {"H258": -0.07, "Si10": 0.04, "Si6": 1.46}, "hirshfeld_spins": {"Si50": 0.01, "Si94": 0.01, "Si114": 0.01, "Si21": 0.01}}, "top": {"iao_charges": {"H258": -0.03, "Si10": 0.11, "Si6": 1.64}, "hirshfeld_spins": {"Si10": 0.42, "Si6": 0.12}, "localised orbitals over the valence edge of Si": [{"eV": 0.2, "spin": "down", "filling": 0.0, "largest_shares": {"Si10": 0.32, "H258": 0.11, "Si6": 0.09}}]}, "end": {"iao_charges": {"H258": -0.2, "Si10": 0.26, "Si6": 1.71}, "hirshfeld_spins": {"Si10": 0.52, "Si20": 0.08}, "localised orbitals over the valence edge of Si": [{"eV": 0.38, "spin": "down", "filling": 0.0, "largest_shares": {"Si10": 0.39, "Si20": 0.08, "Si11": 0.07}}]}}, "ends_in_HSE06": {"start": [{"atom": "H258", "bonds_angstrom": {"Si10": 1.471}}, {"atom": "Si10", "bonds_angstrom": {"H258": 1.471, "Si11": 2.349, "Si20": 2.349, "Si6": 2.414}, "bond_angles_degrees": [102.9, 105.3, 107.9, 111.1, 114.0, 115.2]}, {"atom": "Si6", "bonds_angstrom": {"O138": 1.617, "O137": 1.627, "O227": 1.631, "Si10": 2.414}, "bond_angles_degrees": [100.1, 106.7, 109.7, 111.1, 113.3, 114.9]}], "end": [{"atom": "H258", "bonds_angstrom": {"Si6": 1.578, "Si10": 1.739}, "bond_angles_degrees": [162.2]}, {"atom": "Si10", "bonds_angstrom": {"H258": 1.739, "Si11": 2.323, "Si20": 2.33}, "bond_angles_degrees": [102.8, 104.7, 114.0]}, {"atom": "Si6", "bonds_angstrom": {"O138": 1.577, "H258": 1.578, "O137": 1.589, "O227": 1.594}, "bond_angles_degrees": [101.8, 106.0, 106.5, 108.7, 113.2, 120.0]}]}, "near_atoms_in_HSE06_angstrom": {"start": {"H258": [1.43, 0.6, 0.18], "Si10": [0.47, 0.19, 1.21], "Si6": [-1.63, -0.62, 0.33], "O227": [-1.63, -0.92, -1.27], "O178": [-0.75, 2.29, -1.04], "O185": [2.32, -1.22, -1.07], "O217": [1.25, 1.01, -2.3], "O137": [-2.84, 0.37, 0.8], "O138": [-2.08, -1.99, 1.06], "Si125": [0.37, 2.38, -2.23], "Si174": [2.5, -0.07, -2.22], "Si20": [0.31, 2.09, 2.58], "Si11": [1.37, -1.5, 2.58], "Si149": [2.72, -2.7, -0.5], "Si156": [-2.5, -1.48, -2.53], "Si16": [-3.37, 1.29, 2.05], "Si18": [-1.94, -2.97, 2.36], "O193": [3.83, 0.79, -1.88], "Si27": [-1.65, 1.63, 3.74], "Si29": [-0.41, -2.1, 3.94], "O237": [-3.4, -0.26, -3.07], "O223": [-3.46, -2.7, -2.04], "Si22": [3.29, -0.89, 3.82], "O212": [4.48, 1.54, 2.02], "Si21": [2.12, 2.66, 3.95]}, "top, those over 0.1 Å from the start": {"H258": [0.0, 0.0, 0.0], "Si10": [0.56, 0.17, 1.43], "Si6": [-1.77, -0.69, 0.27], "O185": [2.29, -1.14, -0.96], "Si20": [0.35, 2.18, 2.56], "Si11": [1.41, -1.6, 2.63]}, "end, those over 0.1 Å from the start": {"H258": [-0.46, -0.14, 0.53], "Si10": [0.99, 0.31, 1.37], "Si6": [-1.89, -0.72, 0.21], "O227": [-1.8, -0.98, -1.36], "O185": [2.27, -1.16, -0.97], "O137": [-2.93, 0.35, 0.77], "Si20": [0.39, 2.19, 2.62], "Si11": [1.45, -1.57, 2.66], "Si156": [-2.6, -1.55, -2.66], "O237": [-3.47, -0.32, -3.2], "O223": [-3.55, -2.77, -2.16], "Si21": [2.21, 2.71, 3.99]}}, "other_routes_in_r²SCAN": ["Its end relaxed to the start's bonds, or most of the way.", "Its end relaxed to the start's bonds, or most of the way.", "It came to the given one's energies again."], "run_times": ["r²SCAN relaxation in our DFT code (257 atoms): 65 s on 16 vCPUs (AMD EPYC).", "r²SCAN single point with a search for lower states in our DFT code, 4 runs (257 atoms): 113 to 558 s each on 16 vCPUs (AMD EPYC, Intel Xeon).", "sketches of the reaction's routes from a model of springs, 2 runs: 4 s each on 2 vCPUs (AMD EPYC).", "searches for saddles and their ends with a learned potential, and not DFT, 2 runs (257 atoms): 9 to 16 s each on one shared H100.", "r²SCAN single point in our DFT code, 6 runs (257 atoms): 66 to 288 s each on 16 vCPUs (AMD EPYC, AMD EPYC 9755, Intel Xeon, Intel Xeon 6975P-C).", "r²SCAN relaxation of a reaction's end in our DFT code, 12 runs (257 atoms): 143 to 955 s each on 16 vCPUs (AMD EPYC, AMD EPYC 9755, Intel Xeon, Intel Xeon 6975P-C, Intel Xeon Platinum 8259CL, Intel Xeon Platinum 8488C).", "search of the reaction's routes with the learned potential PET-MAD, 2 runs (257 atoms): 629 to 1,050 s each on 16 vCPUs (Intel Xeon).", "r²SCAN elastic band in our DFT code, 3 runs (257 atoms): 958 to 1,226 s each on 32 vCPUs (AMD EPYC).", "HSE06 relaxation in our DFT code (257 atoms): 22 s on one H200.", "HSE06 single point with a search for lower states in our DFT code (257 atoms): 37 s on one H200.", "HSE06 relaxation of a reaction's end in our DFT code, 2 runs (257 atoms): 566 to 1,232 s each on 16 vCPUs (AMD EPYC, Intel Xeon).", "HSE06 elastic band in our DFT code (257 atoms): 9,586 s on 32 vCPUs (Intel Xeon).", "HSE06 single point with a search for lower states in our DFT code, 3 runs (257 atoms): 37 to 38 s each on one H100.", "HISS single point with a search for lower states in our DFT code, 3 runs (257 atoms): 48 to 50 s each on one H100.", "HISS single point with a search for lower states in our DFT code (257 atoms): 46 s on one H200.", "r²SCAN displacements of hydrogen in our DFT code, 3 runs (257 atoms): 275 to 444 s each on 16 vCPUs (AMD EPYC, Intel Xeon)."]}